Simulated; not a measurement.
{"formula": "Ba2ScInO6", "space_group": "Fm-3m", "property": "optical response and colour of a metal", "method": {"name": "r²SCAN", "program": "dft", "known_error": "In our tests on 21 metals, its reflectance near 633 nm missed the measured one by 4 percentage points in the median, but by 19 to 28 in copper, TiN and AuAl₂, and in an earlier test by 38 in VN."}, "notes": ["The spectrum is that of independent particles, without local fields or spin–orbit coupling. The free electrons' damping isn't calculated, but taken as 0.1 eV. The transitions between bands are smeared by 0.1 eV, and their lifetimes, which would smooth peaks and dips, are left out.", "A reflectance is a flat surface's at normal incidence, and the colour is that of its mirror reflection in daylight. They and ε are means over polarisations. The film is free-standing and has that mean ε, and the sunlight is AM1.5G. The sphere is far smaller than the wavelength, and a value for a range is a mean over photon energy. The dip is the lowest clear local minimum from 390 to 750 nm, and its place is only rough.", "These are the figures of the magnetic order that is given, and can change much with that order. The plasma energy and colour can be far off if the moments are false.", "The lowest plasmon is taken as the first energy at which ε₁ rises through zero with an ε₂ under 2, or under 5 if that zero is sharp. The strongest peak of energy loss can lie far higher.", "The remaining notes are on the crystal's structure and ground state.", "r²SCAN can give a metal moments that are too large, or that the real one lacks, and can choose the wrong order."], "caution": "The crystal's structure or ground state is in some doubt; see the notes after the results.", "values": {"unscreened_plasma_energy_of_free_electrons_eV": 2.5, "lowest_plasmon_eV": 2.05, "interband_onset_eV": null, "width_of_clear_window_above_plasmon_eV": 4.14, "reflectance_percent": {"450 nm": 3, "550 nm": 0, "633 nm": 41, "650 nm": 41}, "permittivity_at_633_nm": {"ε1": -0.45, "ε2": 0.53}, "dip_in_reflectance": {"wavelength_nm": 540, "reflectance_percent": 0}, "interband_ε2": {"0.5 eV": 11, "0.75 eV": 4.4, "1 eV": 5.5, "1.25 eV": 2.1, "1.5 eV": 0.88, "2 eV": 0.32, "3 eV": 0.11, "5 eV": 0.02}, "plasmonic_quality_−ε1/ε2_at_633_nm": 0.84, "colour_CIELAB": {"L*": 33, "a*": 58, "b*": 26, "C*": 63}, "sunlight_absorbed_by_an_opaque_piece_percent": 56, "daylight_through_a_10_nm_film_percent": 98, "absorption_of_a_small_sphere_in_water_um2_per_um3": {"400 to 700 nm": 5.1, "700 to 1350 nm": 42}, "mean_interband_ε2_from_800_to_2500_nm": 4.2}, "structure": {"cell": {"a": 8.411}, "sites": [["Ba", "8c", 0.25, 0.25, 0.25], ["Sc", "4a", 0, 0, 0], ["In", "4b", 0.5, 0.5, 0.5], ["O", "24e", 0.2466, 0, 0]], "relaxed_in": "r²SCAN", "starting_structure": "a calculated one from the Alexandria database"}, "ground_state": {"method": "r²SCAN", "program": "dft", "energy_above_hull_meV_per_atom": 118, "magnetic_order": "ferromagnetic"}, "notes_on_the_results": {"notes": ["With the transitions between bands, the lowest plasmon lies at 2.05 eV, where the mean ε₁ rises through zero and ε₂, with the free electrons' part, is 0.30.", "Up to 8 eV, the mean ε₂ of the transitions between bands has local peaks of 0.26 at 2.7 eV and 5.6 at 7.2 eV. It is already over 1 at 0.3 eV, the lowest energy that is looked at, so no onset is given. But it falls under 1 higher up. Counting only energies below 5 eV, it stays there longest from 1.65 eV, and that stretch ends at 6.19 eV. It stays under 1 from the plasmon up to 6.19 eV, which is a clear window of 4.14 eV.", "Between 0.5 and 5 eV, a small sphere of it in water absorbs with its most prominent peak at 1.42 eV, where its cross-section for each volume is 141 μm² per μm³ and ε is −3.5 + 1.1i. The sphere's plasmon needs ε₁ near −3.5 and a small ε₂.", "The remaining notes are on the crystal's structure and ground state.", "The crystal's carriers and moments are those of holes in its anions' p bands. A functional without exact exchange spreads such holes too far, and so can a hybrid on the same symmetric structure. A real crystal would probably trap them, on single anions or in bonds between two, and not be a magnetic metal."]}, "run_times": {"this_property": ["r²SCAN single point with independent-particle optics (10 atoms, 864 k-points, 102 bands, k·p interpolation between the k-points, spin-polarised): 82 s on 4 vCPUs (AMD EPYC)."]}}